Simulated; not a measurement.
{"formula": "BaGaN", "space_group": "Pmma", "property": "electric field gradients and quadrupole couplings", "method": {"name": "r²SCAN+rVV10", "program": "dft", "known_error": "In our tests on 74 crystals, 83 quadrupole couplings of various elements lay typically 10% from the measured ones, and within 25% four times in five, though small ones can be far off."}, "notes": ["The gradients are for atoms at rest. Vzz is the tensor's principal value of largest size. A coupling is the size of eQVzz/h, for the isotope's tabulated quadrupole moment Q (Stone, IAEA, INDC(NDS)-0833, 2021)."], "caution": "Some of these results are doubtful; see the notes after them.", "structure": {"cell": {"a": 5.991, "b": 3.754, "c": 6.038}, "sites": [["Ba", "2e", 0.25, 0, 0.2472], ["Ga", "2f", 0.25, 0.5, 0.8024], ["N", "2b", 0, 0.5, 0]], "relaxed_in": "r²SCAN+rVV10", "starting_structure": "a calculated one from the Alexandria database"}, "values": {"sites": {"Ba": {"Vzz_1e21_V_per_m2": 1.1, "asymmetry": 0.75, "isotope": "137Ba", "quadrupole_coupling_size_MHz": 6.27, "highest_NQR_line_MHz": 3.42}, "Ga": {"Vzz_1e21_V_per_m2": 14.9, "asymmetry": 0.18, "Vzz_axis": "along b", "isotope": "69Ga", "quadrupole_coupling_size_MHz": 61.6, "highest_NQR_line_MHz": 31.0}, "N": {"Vzz_1e21_V_per_m2": -4.4, "asymmetry": 0.71, "isotope": "14N", "quadrupole_coupling_size_MHz": 2.18, "highest_NQR_line_MHz": 2.02}}}, "ground_state": {"method": "r²SCAN+rVV10", "program": "dft", "energy_above_hull_meV_per_atom": 38, "magnetic_order": "none"}, "notes_on_the_results": {"notes": ["By Löwdin's projections, Ga's p orbital along the axis of Vzz holds 0.50 electrons, and the two across it 0.62 each on average. These counts move charge from anions to cations, so they compare only between sites with like neighbours, and to about 0.03 electron. In our tests an imbalance of under 0.2 electron followed the gradient poorly.", "At Ba and N, a coarser mesh of k-points may change the gradient by up to a quarter, or by 0.04 × 10²¹ V/m² where it is small.", "The remaining notes are on the crystal's structure and ground state.", "The ground state's bands, in r²SCAN+rVV10, touch or overlap only slightly, and that functional can close a real gap."]}, "run_times": {"this_property": ["r²SCAN+rVV10 single point with electric field gradients, 2 runs (6 atoms): 10 s (1,408 k-points) and 11 s (2,880 k-points) on 16 vCPUs (AMD EPYC).", "r²SCAN+rVV10 single point (6 atoms, 648 k-points): 24 s on 4 vCPUs (AMD EPYC).", "Together these used 7.2 vCPU-minutes."]}}